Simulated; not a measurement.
{"formula": "Ag2ScO4", "space_group": "C2/c", "property": "electric field gradients and quadrupole couplings", "method": {"name": "r²SCAN", "program": "dft", "known_error": "In our tests on 74 crystals, none a known magnet or with a U, 83 quadrupole couplings lay typically 10% from the measured ones, but small ones can be far off, and in four salts with nearly degenerate d orbitals Fe's Mössbauer splittings were mostly 1.6 to 3 times too large."}, "notes": ["The gradients are for atoms at rest. Vzz is the tensor's principal value of largest size. A coupling is the size of eQVzz/h, for the isotope's tabulated quadrupole moment Q (Stone, IAEA, INDC(NDS)-0833, 2021). A site's number counts its element's sites in the structure's order.", "The gradients are those of the magnetic state, whose order, uneven filling of the orbitals or slight distortion can give a site a gradient or an asymmetry that the structure's symmetry forbids. Where it makes a site's atoms differ, the largest is given. An NQR line leaves out the hyperfine field of that order, which would split it.", "The remaining notes are on the crystal's structure and ground state.", "r²SCAN can choose the wrong magnetic order, or give one to a crystal that really has none."], "caution": "Some of these results are doubtful; see the notes after them.", "values": {"sites": {"Ag1": {"Vzz_1e21_V_per_m2": -7.98, "asymmetry": 0.78}, "Ag2": {"Vzz_1e21_V_per_m2": -4.76, "asymmetry": 0.61}, "Sc": {"Vzz_1e21_V_per_m2": -1.8, "asymmetry": 0.75, "Vzz_axis": "at 15° to its shortest bond (to O)", "isotope": "45Sc", "quadrupole_coupling_size_MHz": 9.58, "highest_NQR_line_MHz": 1.93}, "O1": {"Vzz_1e21_V_per_m2": -8.72, "asymmetry": 0.89, "isotope": "17O", "quadrupole_coupling_size_MHz": 5.4, "highest_NQR_line_MHz": 1.45}, "O2": {"Vzz_1e21_V_per_m2": -8.38, "asymmetry": 0.97, "isotope": "17O", "quadrupole_coupling_size_MHz": 5.19, "highest_NQR_line_MHz": 1.38}}}, "structure": {"cell": {"a": 7.904, "b": 9.799, "c": 5.687, "beta": 132.78}, "sites": [["Ag", "4a", 0, 0, 0], ["Ag", "4c", 0.25, 0.25, 0], ["Sc", "4e", 0, 0.3729, 0.25], ["O", "8f", 0.1694, 0.4296, 0.079], ["O", "8f", 0.1783, 0.1846, 0.2573]], "relaxed_in": "r²SCAN", "starting_structure": "a guess, made by putting other elements into another crystal's structure, and relaxing or resizing it with learned potentials"}, "ground_state": {"method": "r²SCAN", "program": "dft", "energy_above_hull_meV_per_atom": 98, "magnetic_order": "antiferromagnetic"}, "notes_on_the_results": {"notes": ["Where the asymmetry is near 1, Vzz's sign and axis say little.", "The remaining notes are on the crystal's structure and ground state.", "Without a U, the gap in r²SCAN of a compound with moments on an open d shell can be several times too narrow."]}, "run_times": {"this_property": ["r²SCAN single point with electric field gradients (28 atoms, 288 k-points, spin-polarised): 99 s on 16 vCPUs (AMD EPYC)."]}}